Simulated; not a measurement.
{"formula": "TmCuS2", "space_group": "Pnma", "property": "lattice thermal conductivity", "of": {"temperature_K": 600}, "method": {"name": "the phonons' Boltzmann equation with three-phonon, four-phonon and isotope scattering, and wave-like tunnelling between branches, on forces from r²SCAN", "program": "Our DFT code, phono3py 4.13 and FourPhonon 1.3, with our own scripts for the force constants", "known_error": "In our tests near 300 K, some in PBEsol, crystals that were too anharmonic for this method or had imaginary modes came out at 0.3 to 4 times the measured value."}, "notes": ["Wavevectors q are in the reciprocal axes of the conventional cell.", "Our tests of these vibrations against measurement had no crystal with a partly filled 4f shell in the core.", "The remaining notes are on the crystal's structure and ground state.", "Tm is calculated as trivalent, with its 4f electrons held in the core, so their moment and levels are left out. Its PAW file is pslibrary's, regenerated with an added f projector that was set by agreement with VASP.", "Tm's empty 4f level may really lie below the conduction band, and narrow the gap.", "r²SCAN puts Cu's and Ag's filled d levels too high, so such a compound's gap is typically 0.6 to 1.1 eV too narrow, and can close."], "caution": "Some of these results are doubtful; see the notes after them.", "structure": {"cell": {"a": 13.209, "b": 3.896, "c": 6.201}, "sites": [["Tm", "4c", 0.1341, 0.25, -0.0004], ["Cu", "4c", 0.455, 0.25, 0.1201], ["S", "4c", 0.2948, 0.25, 0.2607], ["S", "4c", 0.4601, 0.25, 0.7425]], "relaxed_in": "r²SCAN", "starting_structure": "a measured one from the Crystallography Open Database"}, "values": {"conductivity_W_per_m_K": null}, "ground_state": {"method": "r²SCAN", "program": "our DFT code", "energy_above_hull_meV_per_atom": 0, "magnetic_order_without_4f_moments": "none"}, "notes_on_the_results": {"notes": ["The conductivity isn't settled, since in displacements as large as thermal motion's at 600 K the cubic forces are 31.4% of the harmonic ones, and we trust force constants of the lattice at rest only up to 30%. The fitted force constants give no imaginary phonon.", "Its phonons' widths are on average 12.3% of their frequencies, where we trust this perturbation theory only up to 8%. Without four-phonon scattering, whose calculated rates are unsure once they are so high, the mean width would be 5.8%. The solution itself came to 1.07 W/(m K), as a mean over directions. That and the figures below may be far off, and count as no values. In our tests, crystals that were too anharmonic mostly came out at 0.4 to 0.9 times their measured conductivities, but CuI at 4 times. The force constants were fitted to the forces in 86 randomly displaced supercells, with Born charges found by perturbation theory in our DFT code with r²SCAN.", "By direction, the solution came to 1.02 W/(m K) along a, 1.24 along b and 0.94 along c.", "The heat capacity is 2.04 MJ/(m³ K). In displacements as large as classical thermal motion's, the cubic forces are 31% of the harmonic ones. The strongest bonds set that figure, which says little of a loosely held atom. Over all the modes, most of which carry little heat, the phonons' widths are on average 12.3% of their frequencies, and would be 5.8% without four-phonon scattering. Four-phonon collisions make 26% of the scattering of those that carry the heat.", "Half of the heat is carried by phonons below 36 cm⁻¹, and nine tenths below 95, in a spectrum that reaches 373 and whose widest gap runs from 149 to 195. Half is carried by free paths of over 18 nm, in modes that hold 0.46% of the heat capacity. Half is carried by phonons that are faster than 2.1 km/s, and half by those that live longer than 7.8 ps. These medians follow whichever modes still carry the heat, so more scattering can raise them.", "By frequency, in steps of 20 cm⁻¹ from zero, the shares of the heat are 14, 46, 23, 7, 1, 2, 2 and 0%, with 5% above 160. By branch, counted from the lowest at each wavevector, the first 6 carry 21, 27, 21, 10, 7 and 1%, and the other 42 together 13%.", "These are the 8 modes with the largest shares of the heat on this mesh of 585 wavevectors, each with its number of equivalent wavevectors, its frequency, speed and lifetime, and their joint share: branch 3 at q = (1/5, 0, 0), ×2, 22 cm⁻¹, 4.3 km/s, 31 ps, 4.5%; branch 1 at q = (1/5, 0, 0), ×2, 11 cm⁻¹, 2.1 km/s, 110 ps, 3.7%; branch 2 at q = (0, 1/13, 0), ×2, 15 cm⁻¹, 2.2 km/s, 59 ps, 3.4%; branch 3 at q = (0, 0, 1/9), ×2, 28 cm⁻¹, 4.7 km/s, 15 ps, 3.3%; branch 4 at q = (1/5, 0, 1/9), ×4, 37 cm⁻¹, 4.5 km/s, 9.4 ps, 3.1%; branch 2 at q = (1/5, 1/13, 0), ×4, 20 cm⁻¹, 2.4 km/s, 25 ps, 2.6%; branch 3 at q = (0, 1/13, 0), ×2, 31 cm⁻¹, 4.5 km/s, 10 ps, 2.5%; branch 3 at q = (1/5, 1/13, 0), ×4, 36 cm⁻¹, 4.1 km/s, 8.5 ps, 2.5%. The modes nearest Γ also stand for the longer waves that the mesh misses, so their shares, and those of the lowest frequencies, depend on the mesh. The four-phonon rates are sampled at random, so the lifetime and share of a mode that is scattered mostly that way can be far off.", "It would be 44% higher without four-phonon scattering, the same with one isotope of each element, and the same by relaxation times, which treat every collision as resisting the flow. Tunnelling between modes gives 22% of it, or 0.24 W/(m K), which is left out of the shares of the heat above. Our own correction for the longest sound waves, which phono3py's mesh samples poorly, gives 12% of the conductivity. In grains of 100 nm, whose walls scatter every phonon, it is 0.87 W/(m K), or 81% as much. That includes 0.24 W/(m K) of tunnelling, which was calculated again with the walls' scattering added to the modes' widths. Of the heat in those grains, tunnelling aside, half is carried below 40 cm⁻¹ and nine tenths below 116, and the lowest three branches carry 63%. With tunnelling, the conductivity within such a grain is 0.76 W/(m K) along a, 1.06 along b and 0.79 along c. Tunnelling isn't calculated again for the mean values without four-phonon scattering and with one isotope of each element, but is held at 0.24 W/(m K).", "By the fitted force constants, the lowest optical mode at Γ is 37 cm⁻¹, moving the atoms mostly along b, with 52% of its kinetic energy on Tm, 31% on Cu and 17% on S; and the lowest mode of the waves that double the cell, at q = (1/2, 0, 0), is 25 cm⁻¹, moving the atoms mostly along b, with 56% of its kinetic energy on Tm, 24% on Cu and 19% on S. Under 40 cm⁻¹ the fit can be off by tens of cm⁻¹, and can hide a weak instability. A mode can be low because its atoms are heavy, so these shares needn't show which atom is held most loosely.", "At 600 K its phonons are strongly damped. Heat then also shifts their frequencies, which is left out, and can change the value by a third or more. The 4f levels of Tm, which scatter phonons and hold heat in a real crystal, are left out.", "A separate calculation of its harmonic spectrum, by frozen waves, found no imaginary mode at its own wavevectors."]}, "run_times": {"this_property": ["Drawing of randomly displaced supercells: 2 s on 4 vCPUs (AMD EPYC).", "Our DFT code, r²SCAN single point, 90 runs: from 14 s (64 atoms, 5 k-points) to 65 s (80 atoms, 16 k-points) on 16 vCPUs (AMD EPYC), summing to 40 min.", "Our DFT code, r²SCAN DFPT permittivity and Born charges with their ground state (16 atoms, 48 k-points, 384-point k-mesh for the field's response in a reduced basis): 3.5 min on 16 vCPUs (AMD EPYC).", "phono3py and FourPhonon, phonon Boltzmann transport with three-phonon scattering and randomly sampled four-phonon processes, after a fit of force constants to given forces (16 atoms, 585 three-phonon q-points): 5.7 min on 16 vCPUs (AMD EPYC).", "Together these used 13 vCPU-hours."]}}